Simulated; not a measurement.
{"what": "The passage of one Ru atom through monolayer 1T-PtSe₂ with one Pt vacancy.", "series": ["Metals through monolayer 1T-PtSe₂ with one Pt vacancy (the metal changes)", "Ru through openings in monolayer 1T-PtSe₂ (the opening changes)", "Ru through sheets with one metal vacancy (the sheet changes)"], "method": "Plane-wave PAW DFT in our DFT code, with a smooth cutoff about 570 eV, Gaussian smearing of 0.01 eV, a dipole correction and a search for lower electronic states at each minimum and top. Structures, and every value that names no other method, are from r²SCAN+rVV10 on Γ alone, at its own lattice constant. The values of HSE06+rVV10, rev-vdW-DF2, RPBE are single points at those structures, and not their own minima or saddles. HSE06's rVV10 has our DFT code's own fitted damping. RPBE has no dispersion. Each value under energies includes the change that r²SCAN+rVV10 gave on a Γ-centred 3×3 k-mesh. The periodic cell is neutral, with one guest, and the sheet free-standing, with no substrate, metal film or field. Energies are static, with no zero-point or thermal terms, and with collinear spin and no spin–orbit coupling.", "search": "The learned potential PET-MAD-S 1.6 proposed the structures: it dropped the atom on up to ten spots of each face (or of one, where they're alike) and put it at 16 random places in the sheet, all within 2.7 Å of the defect's middle, and relaxed 6 ways through, of which 1 had its minima relaxed in DFT. The minima and tops given here were then relaxed in r²SCAN+rVV10, with every atom free and the cell fixed, the tops by a climbing elastic band. The atom was also dropped into the widest channel, and straight over the potential's best landing, in r²SCAN+rVV10 itself. The path is the lowest over all those hops, which may be joined through copies by symmetry. Hops that looked far lower than the highest weren't climbed. No path was tried on which the atom stays behind in place of one of the sheet's, so a lower route may exist. In the empty opening one Se has moved into the Pt site. If no minimum had that Se back and the guest on that site, one was started so.", "lab_check": "The barriers are unchecked, as we found no measured one for a metal's passage through a known opening. Against related measurements, mostly on supported sheets or bulk crystals, r²SCAN+rVV10 missed two of our marks. Taking a top under the free atom's energy plus 0.3 eV as passable, it gave 4 of 5 reported outcomes (3 of them inferred with DFT's help), but not the only one that was blocked, Au at bilayer silica. For K on graphene it gave a binding 46% (0.46 eV) stronger, and a height just over 7% lower, than those on graphite, against marks of 25% and 7%. It met our marks on 6 bond lengths in graphene's holes (1.2% off on average; 4 are EXAFS fits of N-doped carbon powders) and on adatoms' sites and magnetism (5 of 6 right, but not Co's site).", "known_errors": "The search can miss a lower path or minimum. A second one, with other random starts and twice the effort, moved 5 of 58 random cases' barriers by over 0.1 eV: one down by 0.4 eV (53%), and four up by 8 to 14%. Another learned potential led DFT to a barrier over 0.1 eV lower in 2 of 27 (by 4 to 5%), and to such a deeper minimum in 1 of 28 (by 7% of its binding). Cells about twice as large moved 10 barriers by 0.05 eV on average (1.5% of their mean, but 45% of the smallest), and their binding energies by up to 7%, though the cases that depend most on the k-mesh weren't among them. In 4 cases VASP, on the same structures, differed by up to 0.02 eV in the barrier (at most 8%) and up to 0.13 eV in the binding energy (29% of that one).", "definitions": "A minimum counts if the guest has pulled none of the sheet's atoms from its place and lies within 3.5 Å of the defect's axis, or else only where no other was found. A landing is the lowest such one that an atom dropped from that side relaxed into, which can lie within the sheet, or at which the proposed paths stopped at over 1.8 Å from the middle on that side, if the way from there has the same top. A barrier is the path's top over that landing, so it leaves out the energy to get away again afterwards. The binding energy is the free atom's and the empty sheet's, less that of the deepest minimum that counts, which needn't lie on the path. A height is over the sheet's middle plane, as that lies about the atom. The solid metal is hcp Ru. Here the atoms also count as in their places if all are within 1 Å of their sites in the perfect lattice, though moves and changed bonds count from the rebuilt empty opening.", "doubts": ["Some of these results are doubtful; see the notes after them."], "empty_sheet": {"cell": "Se32Pt15", "unstrained_lattice_constant_A": 3.684, "faces_are_alike": false, "widest_straight_channel_radius_to_the_nuclei_A": 1.81, "cell_moment_muB": {"r²SCAN+rVV10": 0.0, "HSE06+rVV10": 0.0, "rev-vdW-DF2": 0.0, "RPBE": 0.0}, "highest_filled_and_lowest_empty_level_from_the_upper_vacuum_eV": {"r²SCAN+rVV10": [-5.44, -4.6], "HSE06+rVV10": [-5.63, -4.49]}, "about": "This is the lowest form that was found from starts near the plain cut. One whose atoms have hopped to other sites could be lower.", "largest_move_as_the_opening_relaxed_A": 2.25, "rebuilt": "Its lowest form that was found, which is used here, has moved one Se from a height of -1.3 to -0.2 Å."}, "free_atom_moment_muB": {"r²SCAN+rVV10": 4.0, "HSE06+rVV10": 4.0, "rev-vdW-DF2": 4.0, "RPBE": 4.0}, "outcome": "A trap lies on the path, out of which the atom has to climb about 3.2 eV in r²SCAN+rVV10, more than the barrier from above. On the way from below the atom meets a trap, out of which it has to climb about 5.8 eV in r²SCAN+rVV10, more than the barrier from that side. In r²SCAN+rVV10 the cell's moment is 0 μB at the upper landing and 2 at the top, so the barrier assumes that the spin changes freely on the way.", "energies": {"barrier_from_above_eV": {"r²SCAN+rVV10": 0.92, "HSE06+rVV10": 0.7, "rev-vdW-DF2": 1.14, "RPBE": 1.16}, "binding_energy_eV": {"r²SCAN+rVV10": 8.96, "HSE06+rVV10": 8.72, "rev-vdW-DF2": 8.74, "RPBE": 7.66}, "top_over_the_free_atom_eV": {"r²SCAN+rVV10": -2.65, "HSE06+rVV10": -2.25, "rev-vdW-DF2": -3.0, "RPBE": -2.05}, "top_over_the_deepest_minimum_eV": {"r²SCAN+rVV10": 6.3, "HSE06+rVV10": 6.48, "rev-vdW-DF2": 5.74, "RPBE": 5.61}, "deepest_minimum_over_the_solid_metal_eV": {"r²SCAN+rVV10": -2.28}, "top_over_the_solid_metal_eV": {"r²SCAN+rVV10": 4.02}, "deepest_minimum_over_an_adatom_on_the_perfect_sheet_eV": {"r²SCAN+rVV10": -5.93, "HSE06+rVV10": -6.19, "rev-vdW-DF2": -5.23, "RPBE": -5.06}, "top_over_an_adatom_on_the_perfect_sheet_eV": {"r²SCAN+rVV10": 0.37, "HSE06+rVV10": 0.29, "rev-vdW-DF2": 0.52, "RPBE": 0.54}}, "landing_from_above": {"height_A": 2.35, "nearest_neighbours_A": {"Se": [2.27, 2.34, 2.5], "Pt": [2.64]}, "guest_hirshfeld_moment_muB": 0.0, "guest_bader_charge_e": 0.31, "sheet_bonds_opened": ["Se–Se from 2.61 to 3.42 Å", "Pt–Se from 2.51 to 3.42 Å"], "largest_move_of_a_sheet_atom_A": 0.66, "cell_moment_muB": {"r²SCAN+rVV10": 0.0, "HSE06+rVV10": 0.0, "rev-vdW-DF2": 0.0, "RPBE": 0.0}, "highest_filled_and_lowest_empty_level_from_the_upper_vacuum_eV": {"r²SCAN+rVV10": [-4.83, -4.56], "HSE06+rVV10": [-4.95, -4.48]}}, "landing_from_below": {"height_A": 0.18, "nearest_neighbours_A": {"Se": [2.4, 2.44, 2.44, 2.54, 2.54]}, "guest_hirshfeld_moment_muB": 0.58, "guest_bader_charge_e": 0.5, "sheet_bonds_opened": ["Se–Se from 2.68 to 3.86 Å", "Se–Se from 2.68 to 3.86 Å"], "largest_move_of_a_sheet_atom_A": 2.65, "cell_moment_muB": {"r²SCAN+rVV10": 0.0, "HSE06+rVV10": 0.0, "rev-vdW-DF2": 0.0, "RPBE": 0.0}, "highest_filled_and_lowest_empty_level_from_the_upper_vacuum_eV": {"r²SCAN+rVV10": [-5.52, -5.24], "HSE06+rVV10": [-5.83, -5.18]}}, "deepest_minimum": {"height_A": -0.03, "nearest_neighbours_A": {"Se": [2.45, 2.5, 2.5, 2.55, 2.55, 2.61]}, "guest_hirshfeld_moment_muB": 1.25, "guest_bader_charge_e": 0.68, "sheet_bonds_opened": ["Se–Se from 2.60 to 3.34 Å", "Se–Se from 2.61 to 5.03 Å", "Se–Se from 2.68 to 3.71 Å", "Se–Se from 2.68 to 3.67 Å", "Se–Se from 2.60 to 3.39 Å"], "sheet_bonds_made": ["Pt–Se from 3.55 to 2.51 Å", "Pt–Se from 3.55 to 2.50 Å"], "largest_move_of_a_sheet_atom_A": 2.22, "cell_moment_muB": {"r²SCAN+rVV10": 2.0, "HSE06+rVV10": 2.0, "rev-vdW-DF2": 2.0, "RPBE": 2.0}, "highest_filled_and_lowest_empty_level_from_the_upper_vacuum_eV": {"r²SCAN+rVV10": [-5.72, -5.12], "HSE06+rVV10": [-6.03, -4.87]}}, "top_of_the_path": {"height_A": 2.19, "nearest_neighbours_A": {"Se": [2.25, 2.47, 2.79], "Pt": [2.65]}, "guest_hirshfeld_moment_muB": 1.73, "guest_bader_charge_e": 0.41, "sheet_bonds_opened": ["Pt–Se from 2.49 to 3.34 Å"], "largest_move_of_a_sheet_atom_A": 0.77, "cell_moment_muB": {"r²SCAN+rVV10": 2.0, "HSE06+rVV10": 2.0, "rev-vdW-DF2": 2.0, "RPBE": 2.0}, "highest_filled_and_lowest_empty_level_from_the_upper_vacuum_eV": {"r²SCAN+rVV10": [-5.11, -4.68], "HSE06+rVV10": [-5.38, -4.56]}, "energy_of_bending_the_sheet_alone_eV": 1.55}, "path": {"about": "From above to below, in r²SCAN+rVV10, without the finer mesh. Energies count from the landing from above, and the images' include the smearing's entropy.", "steps": [{"minimum_eV": 0.0, "height_A": 2.35, "nearest_neighbours_A": {"Se": [2.27, 2.34, 2.5], "Pt": [2.64]}}, {"hop": "climbed", "top_eV": 0.84, "images_height_A": [2.35, 2.19, 0.79, 0.05, 0.01, 0.27, 0.33, -0.24, 0.34], "images_eV": [0.0, 0.84, -1.81, -2.16, -4.94, -3.12, -3.89, -3.86, -2.15], "images_cell_moment_muB": [0.0, 2.0, 2.0, 0.0, 2.0, 0.0, 0.0, 2.0, 0.0], "its_dips_relaxed": [{"minimum_eV": -4.95, "height_A": 0.03, "nearest_neighbours_A": {"Se": [2.45, 2.5, 2.5, 2.55, 2.55, 2.6]}}, {"minimum_eV": -4.95, "height_A": 0.03, "nearest_neighbours_A": {"Se": [2.45, 2.5, 2.5, 2.55, 2.55, 2.6]}}]}, {"minimum_eV": -2.15, "height_A": 0.34, "nearest_neighbours_A": {"Se": [2.23, 2.33, 2.35, 2.37], "Pt": [2.71, 2.76]}}, {"hop": "climbed", "top_eV": -2.01, "images_height_A": [0.34, 0.09, -0.02, -0.19, -0.03], "images_eV": [-2.15, -2.07, -2.01, -3.38, -4.95], "images_cell_moment_muB": [0.0, 0.0, 0.0, 2.0, 2.0]}, {"minimum_eV": -4.95, "height_A": -0.03, "nearest_neighbours_A": {"Se": [2.45, 2.5, 2.5, 2.55, 2.55, 2.61]}}, {"hop": "climbed", "top_eV": -1.7, "images_height_A": [-0.03, -0.06, -0.21, -0.18, -0.29, -0.08, 0.29, 0.35, 0.41], "images_eV": [-4.95, -4.57, -3.5, -2.52, -1.7, -2.14, -2.24, -2.59, -3.07], "images_cell_moment_muB": [2.0, 2.0, 2.0, 0.0, 0.0, 0.0, 0.0, 0.0, 0.0]}, {"minimum_eV": -3.07, "height_A": 0.41, "nearest_neighbours_A": {"Se": [2.42, 2.43, 2.54, 2.54, 2.55, 2.55]}}, {"hop": "climbed", "top_eV": -2.53, "images_height_A": [0.41, 0.48, 0.52, 0.5, 0.36, 0.11], "images_eV": [-3.07, -2.95, -2.55, -2.53, -2.54, -2.61], "images_cell_moment_muB": [0.0, 0.0, 2.0, 2.0, 2.0, 2.0]}, {"minimum_eV": -2.61, "height_A": 0.18, "nearest_neighbours_A": {"Se": [2.4, 2.44, 2.44, 2.54, 2.54]}}], "crosses_this_far_from_the_axis_A": 1.2}, "structures": {"about": "Cartesian positions in Å, from r²SCAN+rVV10, of the guest and of 24 of the sheet's atoms about its way.", "cell": [[14.737, 0.0, 0.0], [-7.368, 12.763, 0.0], [0.0, 0.0, 17.0]], "empty": ["Se 1.89 -1.15 1.36", "Se 0.00 -0.21 -0.15", "Pt -1.84 3.14 -0.05", "Se 0.00 2.02 1.21", "Se -1.96 1.08 -1.46", "Se -1.82 5.26 1.28", "Se -3.68 4.21 -1.35", "Pt 1.82 -3.24 0.06", "Pt 3.67 -0.04 -0.03", "Se 3.62 -2.17 -1.35", "Pt 1.84 3.14 -0.05", "Se 3.67 2.09 1.30", "Se 1.96 1.08 -1.46", "Se 1.82 5.26 1.28", "Se 0.00 4.22 -1.39", "Se -5.50 -1.11 1.29", "Pt -3.67 -0.04 -0.03", "Se -1.89 -1.15 1.36", "Se -3.62 -2.17 -1.35", "Pt -5.52 3.15 -0.02", "Se -3.67 2.09 1.30", "Se -5.51 1.01 -1.34", "Pt -1.82 -3.24 0.06", "Se 0.00 -4.28 1.34"], "landing_from_above": ["Ru -1.94 3.61 2.34", "Se 1.82 -1.15 1.28", "Se 0.00 -0.45 -0.51", "Pt -1.85 2.93 -0.20", "Se -0.18 2.33 1.47", "Se -1.91 0.90 -1.67", "Se -1.75 5.77 1.68", "Se -3.69 4.24 -1.30", "Pt 1.84 -3.27 0.03", "Pt 3.63 -0.03 -0.02", "Se 3.62 -2.17 -1.35", "Pt 1.77 3.18 0.11", "Se 3.66 2.07 1.37", "Se 1.87 1.14 -1.35", "Se 1.85 5.33 1.36", "Se -0.02 4.25 -1.27", "Se -5.46 -1.12 1.21", "Pt -3.65 -0.11 -0.16", "Se -1.83 -1.18 1.18", "Se -3.59 -2.30 -1.49", "Pt -5.51 3.15 0.03", "Se -3.59 2.05 1.28", "Se -5.51 1.04 -1.35", "Pt -1.83 -3.30 -0.02", "Se 0.00 -4.31 1.32"], "landing_from_below": ["Ru 0.00 -0.44 0.22", "Se 1.98 -1.35 1.32", "Se 0.00 0.65 2.35", "Pt -1.83 3.18 0.02", "Se 0.00 2.83 1.67", "Se -1.66 0.93 -1.13", "Se -1.88 5.38 1.24", "Se -3.67 4.14 -1.42", "Pt 1.85 -3.31 -0.11", "Pt 3.66 -0.08 -0.04", "Se 3.63 -2.17 -1.44", "Pt 1.83 3.18 0.02", "Se 3.68 2.06 1.30", "Se 1.66 0.93 -1.13", "Se 1.88 5.38 1.24", "Se 0.00 4.20 -1.37", "Se -5.54 -1.15 1.22", "Pt -3.66 -0.08 -0.04", "Se -1.98 -1.35 1.32", "Se -3.63 -2.17 -1.44", "Pt -5.52 3.11 -0.08", "Se -3.68 2.06 1.29", "Se -5.49 0.99 -1.40", "Pt -1.85 -3.31 -0.11", "Se 0.00 -4.36 1.16"], "deepest_minimum": ["Ru -0.18 0.10 -0.04", "Se 1.77 -1.02 1.28", "Se -0.03 -2.10 -1.31", "Pt -1.82 3.17 -0.02", "Se 0.03 2.15 1.37", "Se -1.89 1.09 -1.48", "Se -1.83 5.29 1.32", "Se -3.67 4.25 -1.33", "Pt 1.82 -3.17 0.00", "Pt 3.66 0.01 0.00", "Se 3.67 -2.12 -1.32", "Pt 1.85 3.20 0.01", "Se 3.69 2.13 1.33", "Se 1.81 1.08 -1.31", "Se 1.85 5.33 1.34", "Se 0.02 4.25 -1.33", "Se -5.50 -1.06 1.32", "Pt -3.66 -0.01 -0.02", "Se -1.85 -1.10 1.37", "Se -3.68 -2.14 -1.33", "Pt -5.51 3.18 0.00", "Se -3.66 2.11 1.32", "Se -5.51 1.05 -1.33", "Pt -1.84 -3.20 0.01", "Se 0.00 -4.26 1.33"], "top_of_the_path": ["Ru -1.58 1.70 2.24", "Se 1.96 -1.25 1.28", "Se 0.10 -0.23 -0.28", "Pt -2.00 3.18 0.08", "Se 0.58 1.67 1.59", "Se -1.92 1.14 -1.35", "Se -1.91 5.30 1.35", "Se -3.73 4.26 -1.45", "Pt 1.87 -3.29 -0.03", "Pt 3.71 -0.05 -0.09", "Se 3.66 -2.19 -1.42", "Pt 1.86 3.12 0.00", "Se 3.77 2.07 1.27", "Se 1.96 1.10 -1.48", "Se 1.82 5.24 1.33", "Se -0.08 4.11 -1.19", "Se -5.53 -1.09 1.29", "Pt -3.69 -0.02 -0.01", "Se -1.84 -0.95 1.42", "Se -3.61 -2.16 -1.26", "Pt -5.59 3.19 -0.15", "Se -3.86 2.10 1.37", "Se -5.51 1.01 -1.41", "Pt -1.85 -3.21 0.17", "Se 0.04 -4.27 1.31"]}, "notes_on_the_results": {"doubts": ["The finer k-mesh moved r²SCAN+rVV10's binding energy from 8.54 to 8.96 eV, so it probably depends on the cell's size too."]}, "run_times": ["relaxation with r²SCAN+rVV10 in our DFT code (3 atoms): 9 s on 8 vCPUs (AMD EPYC).", "starting structures, relaxed by the learned potential PET-MAD-S 1.6 (47 atoms): 36 s on 4 vCPUs (AMD EPYC).", "r²SCAN+rVV10 relaxations in our DFT code, with searches for lower electronic states, 38 runs (47 to 48 atoms): 65 to 1,655 s each on 16 vCPUs (AMD EPYC, Intel Xeon).", "a search for resting places and paths, by the learned potential PET-MAD-S 1.6 (48 atoms): 719 s on 8 vCPUs (AMD EPYC).", "r²SCAN+rVV10 climbing elastic band in our DFT code, with a search for lower electronic states at its top, 5 runs (48 atoms): 1,074 to 4,886 s each on 16 vCPUs (AMD EPYC).", "single points in our DFT code, with searches for lower electronic states, by r²SCAN+rVV10, rev-vdW-DF2, RPBE, 6 runs (1 to 48 atoms): 85 to 3,329 s each on 16 vCPUs (AMD EPYC, Intel Xeon).", "HSE06+rVV10 single point in our DFT code, started from r²SCAN+rVV10's, with searches for lower electronic states, 4 runs (1 to 48 atoms): 16 to 75 s each on one H200.", "HSE06+rVV10 single point in our DFT code, started from r²SCAN+rVV10's, with searches for lower electronic states, 2 runs (48 atoms): 47 to 49 s each on one H100.", "single points in our DFT code, with searches for lower electronic states, by r²SCAN+rVV10 (47 atoms): 138 s on 16 vCPUs (AMD EPYC).", "r²SCAN+rVV10 relaxation of the solid metal in our DFT code (2 atoms): 18 s on 8 vCPUs (AMD EPYC)."]}